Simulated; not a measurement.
{"formula": "NaPuCl4", "space_group": "P4/mmm", "property": "magnetic ordering temperature, exchange couplings and magnons", "method": {"name": "r²SCAN+U (U = 1 eV on Pu) fit to collinear orders' energies, with a classical Monte Carlo", "program": "The DFT code and UppASD 6.0.2", "known_error": "Our tests had too few crystals with such spins to give its error."}, "notes": ["These values belong to the calculated collinear order, which may well not be the real one, and another order would have others.", "The couplings are from the energies of collinear orders, with the relaxed crystal held. 14 runs were made, in cells of up to 24 atoms. The k-meshes have 18 to 36 points. The order's distortion, which is averaged out of the structure, is left out of these runs too. It lowers the calculated order, so the model can understate that order's stability and its ordering temperature.", "The Curie–Weiss temperature is much rougher than an ordering temperature, and can have the wrong sign where couplings compete.", "With the same couplings, quantum spins S would have mean-field and Curie–Weiss temperatures (S + 1)/S times as large as these classical ones.", "With a U the couplings and magnons may still be too strong. Classical spins order too low, which can hide that in the temperature.", "The remaining notes are on the crystal's structure and ground state.", "With spin–orbit coupling a gap in r²SCAN+U is usually too narrow, so it needn't be nearer the real one than the gap without.", "r²SCAN+U can choose the wrong magnetic order, or give one to a crystal that really has none."], "caution": "Some of these results are doubtful; see the notes after them.", "values": {"curie_temperature_K": null}, "structure": {"cell": {"a": 4.737, "c": 6.824}, "sites": [["Na", "1a", 0, 0, 0], ["Pu", "1d", 0.5, 0.5, 0.5], ["Cl", "4i", 0, 0.5, 0.2606]], "relaxed_in": "r²SCAN+U (U = 1 eV on Pu)", "starting_structure": "a calculated one from the Alexandria database"}, "ground_state": {"method": "r²SCAN+U", "program": "dft", "energy_above_hull_meV_per_atom": 26, "magnetic_order": "ferromagnetic", "kind_of_order_is_decided_in_this_method": false}, "notes_on_the_results": {"notes": ["Because of the f moments of Pu, none of the figures below is given as a value.", "They are fitted to E = −Σ J e·e over pairs of unit vectors, so a positive J favours parallel spins. There are 4 couplings, out to 8.3 Å, which take in those of longer bonds. The fit misses the energies by 0.00 meV per spin, where those energies span 1.3 meV per spin. The spins are Pu 5.0 μB, by the orders' net moments. Spin–orbit coupling is left out, and the functional describes the f moments of Pu badly, so what follows may be far from the truth.", "The chief couplings in meV, each with the first atom's number of such neighbours: Pu–Pu +0.33 (4 at 4.74 Å), +0.06 (4 at 6.70 Å), −0.01 (2 at 6.82 Å), 0.00 (8 at 8.31 Å).", "All of one atom's couplings add up to: Pu +1.53 meV.", "Cooled in UppASD, the model ends in another collinear order, 0.01 meV per spin below this order. That gain is 1.6% of the cooled state's energy. In that state the Pu–Pu pairs at 6.82 Å that are parallel in this order have a mean cosine of −1.00, and the Pu–Pu pairs at 8.31 Å that are parallel in this order have a mean cosine of −1.00.", "In a classical Monte Carlo (UppASD) the cooled state orders at 3.3 K, against 6.0 K in mean field. That state isn't the collinear order that was calculated. In one direction its order has next to no stiffness, since its layers or chains are hardly coupled or since couplings cancel, and a lone layer or chain of such spins never quite orders. So the Monte Carlo's figure is only an estimate: the temperature at which the order spreads across the finite sample that was simulated, or across one of its layers. Whether and where the real crystal orders would depend on its anisotropy and on quantum fluctuations, which are left out. The Curie–Weiss temperature is +5.9 K for these classical spins.", "The remaining notes are on the crystal's structure and ground state.", "The ground state's moments on plutonium are the spins alone, without the orbital moments that spin–orbit coupling brings. The real moments on plutonium, and their order, may be quite different, or they may vanish.", "The magnetic order is undecided, since the lowest states are too close to rank with confidence.", "An order of the f orbitals strains the crystal by up to 0.9% and shifts atoms by up to 0.03 Å, which is averaged out in the structure that is given."]}, "run_times": {"this_property": ["r²SCAN+U single point, 14 runs (spin-polarised): from 42 s (12 atoms, 32 k-points) to 3.7 min (12 atoms, 36 k-points) on 4 vCPUs (Intel Xeon), summing to 26 min.", "UppASD, classical Heisenberg Monte Carlo temperature scan with the model's ground state (1 spin and 9 couplings per cell, supercells of some thousands of spins): 59 s on 16 vCPUs (Intel Xeon).", "Together these used 2.0 vCPU-hours."]}}